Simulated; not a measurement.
{"formula": "Ag2Au3Ga2", "space_group": "C2/m", "property": "plasma frequency and Fermi velocity", "method": {"name": "r²SCAN", "program": "The DFT code and BoltzTraP2 26.3.1", "known_error": "In our tests on 28 metals, its plasma frequencies missed the measured ones by 13% in the median and were mostly too high, most of all in the magnets Fe and FeSn, at 1.7 and 2.6 times the measured."}, "notes": ["BoltzTraP2 interpolated the bands from 3692 irreducible k-points. The sums over the Fermi surface are at 300 K, without spin–orbit coupling. The plasma frequency is Drude's, unscreened. All electrons are taken to have one mean free path λ, which isn't calculated. Correlations that make electrons heavier are left out."], "values": {"plasma_frequency_eV": 6.46, "rms_fermi_velocity_1e5_m_per_s": 10.3, "resistivity_times_mean_free_path_1e-16_ohm_m2": 12.9, "lowest_plasma_frequency_eV": 5.88, "highest_plasma_frequency_eV": 7.39, "resistivity_times_mean_free_path_along_best_axis_1e-16_ohm_m2": 10.7, "resistivity_times_mean_free_path_along_worst_axis_1e-16_ohm_m2": 14.8}, "structure": {"cell": {"a": 12.395, "b": 3.106, "c": 7.19, "beta": 118.27}, "sites": [["Ag", "4i", 0.3567, 0, 0.1735], ["Au", "2a", 0, 0, 0], ["Au", "4i", 0.0945, 0, 0.4452], ["Ga", "4i", 0.3128, 0, 0.7516]], "relaxed_in": "r²SCAN", "starting_structure": "a calculated one from the Alexandria database"}, "ground_state": {"method": "r²SCAN", "program": "dft", "energy_above_hull_meV_per_atom": 50, "magnetic_order": "none"}, "notes_on_the_results": {"notes": ["The plasma frequency is 7.39 eV normal to the bc plane, 5.98 along c and 5.88 along b, with a root mean square of 6.46. On their own k-mesh, these sums have 0.26 states per eV and atom at the Fermi level.", "The resistivity times λ is 10.7 × 10⁻¹⁶ Ω m² normal to the bc plane, 14.1 along b and 14.8 along c, with a harmonic mean of 12.9."]}, "run_times": {"this_property": ["r²SCAN single point with band energies, 9 runs (7 atoms, 400 k-points): from 11 s (bands at 184 k-points) to 23 s (bands at 1,230 k-points) on 16 vCPUs (AMD EPYC), summing to 2.5 min.", "BoltzTraP2, band interpolation and Boltzmann transport, 3 runs (7 atoms, 3 bands): from 6 s (184 irreducible k-points) to 9 s (1,224 irreducible k-points) on 4 vCPUs (AMD EPYC), summing to 21 s.", "BoltzTraP2, band interpolation and Boltzmann transport (7 atoms, 3 bands, 3,692 irreducible k-points): 37 s on 32 vCPUs (Intel Xeon).", "Together these used 61 vCPU-minutes."]}}